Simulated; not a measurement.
{"material": "amorphous Ga₀.₆Ta₀.₄O₁.₁₆N₀.₅ on GaN", "family": "amorphous insulators on GaN and silicon carbide", "design": {"channel": "GaN", "host": "Ga", "guest": "Ta", "share": 0.4, "nitrogen": 0.3}, "what": "one cell of amorphous Ga₀.₆Ta₀.₄O₁.₁₆N₀.₅", "formula": "Ga26Ta17N21O50", "method": "Quenched from the melt with the learned potential PET-MAD, which also gave the vibrations, and relaxed with its cell in r²SCAN (our DFT code). The gap with vibrations is from one snapshot, so its difference from the gap at rest is noisy. A gap is at Γ. It passes over one filled level for every 20 anions, and up to as many empty ones that are spread over fewer than ten atoms. The optical permittivity is from r²SCAN in VASP.", "check_against_measurements": {"summary": "Barriers for holes were compared with 18 photoemission values from three groups, mostly of simple oxides on GaN. A change of insulator within one group's values was 0.63 eV off, against 1.03 eV for predicting no change, but among the metal oxides alone it was hardly better than predicting no change. Barriers for electrons failed the same check (1.6 eV off, no better than no change), and oxynitrides, the interface's own dipole and the other properties are unchecked.", "properties": {"barrier for holes": {"bar": "missed, with an error in a change of 0.63 eV, where 0.5 was allowed and predicting no change gives 1.03", "least_change_taken_as_resolved": "0.65 eV"}}, "failed": {"barrier for electrons": "an error in a change of 1.63 eV, against a bar of 0.50 and 1.60 for predicting no change"}}, "known_limit": "Against 12 measured cases on GaN and SiC, ten of this method's conduction edges were within about 0.8 eV, as often high as low. MgO's was about 3 eV too low, and that of an oxide of Al and Ti 1.5 eV too high. So a change in the barrier for electrons between insulators was no better than predicting none.", "caveats": ["By our own rule, a cell is partly crystallised if its cations' strongest Bragg peak is over half a perfect crystal's. Glassy ones have 0.15 to 0.4 of it, and some lie between.", "The hybrid's gaps of these glasses can miss those of real films by about 2 eV either way. Silica's is 9.9 eV against a measured 8.9 (Afanas'ev and Stesmans, 2000), and MgO's barriers on GaN are 2.3 eV for holes and 0.1 for electrons, against a measured 1.2 and 2.8 (Supardan and colleagues, 2019)."], "quench_ps": 14.7, "partly_crystallised": false, "density_g_cm3": 6.425, "optical_permittivity_zz": 4.515, "gap_ev": {"r2scan": 3.05, "hse06": 3.962, "dielectric_dependent_pbe0": 4.468, "dielectric_dependent_pbe0_with_vibrations": 4.401}, "cations": {"Ga": {"anions_around": 4.154, "median_bond_angstrom": 1.889}, "Ta": {"anions_around": 5.471, "median_bond_angstrom": 1.983}}, "largest_force_left_ev_angstrom": 0.047, "structure_from_learned_potential": {"lattice_angstrom": [[11.567, 0.0, 0.0], [0.0, 11.567, 0.0], [0.0, 0.0, 11.567]], "sites_fractional": [["Ta", 0.5902, 0.3524, 0.3127], ["Ga", 0.9784, 0.963, 0.2743], ["Ga", 0.5085, 0.5139, 0.6826], ["Ga", 0.2827, 0.6593, 0.6803], ["Ga", 0.8209, 0.3671, 0.452], ["O", 0.422, 0.028, 0.0294], ["O", 0.6881, 0.4526, 0.431], ["N", 0.2561, 0.3413, 0.7429], ["Ta", 0.0579, 0.4346, 0.1048], ["O", 0.3838, 0.9107, 0.8036], ["O", 0.6578, 0.5686, 0.6542], ["N", 0.1473, 0.4496, 0.9586], ["Ga", 0.31, 0.4818, 0.0019], ["O", 0.8121, 0.0723, 0.6636], ["O", 0.0134, 0.796, 0.9522], ["O", 0.359, 0.2669, 0.5293], ["O", 0.5032, 0.8858, 0.4258], ["O", 0.6511, 0.6736, 0.8463], ["O", 0.4479, 0.4418, 0.3259], ["Ga", 0.091, 0.3169, 0.3989], ["O", 0.0265, 0.9266, 0.7454], ["Ta", 0.7115, 0.8066, 0.9526], ["Ga", 0.7036, 0.6069, 0.4133], ["Ga", 0.7746, 0.8409, 0.4347], ["O", 0.9527, 0.8325, 0.1787], ["O", 0.5993, 0.2059, 0.944], ["Ta", 0.1248, 0.3306, 0.8372], ["N", 0.1697, 0.9771, 0.9446], ["O", 0.0506, 0.2809, 0.1641], ["Ga", 0.5435, 0.3332, 0.0323], ["O", 0.6341, 0.9986, 0.8346], ["Ta", 0.8874, 0.2587, 0.691], ["Ga", 0.2571, 0.8435, 0.8833], ["O", 0.5512, 0.648, 0.4123], ["O", 0.1837, 0.7513, 0.7765], ["N", 0.7582, 0.6858, 0.0596], ["N", 0.2588, 0.0528, 0.5873], ["Ta", 0.7415, 0.7, 0.7015], ["N", 0.9457, 0.3737, 0.3473], ["Ta", 0.108, 0.8645, 0.0681], ["O", 0.9011, 0.0515, 0.9197], ["Ga", 0.2104, 0.1038, 0.2336], ["N", 0.7883, 0.2411, 0.8156], ["Ga", 0.4477, 0.1145, 0.175], ["Ga", 0.6553, 0.3298, 0.8306], ["N", 0.651, 0.4361, 0.9569], ["O", 0.9891, 0.3969, 0.7625], ["O", 0.5843, 0.0489, 0.2137], ["N", 0.5324, 0.3454, 0.7198], ["Ta", 0.2575, 0.4135, 0.5762], ["Ga", 0.2823, 0.1045, 0.9741], ["O", 0.7678, 0.7095, 0.519], ["O", 0.4014, 0.3529, 0.9579], ["N", 0.8996, 0.107, 0.3091], ["O", 0.7443, 0.289, 0.2901], ["O", 0.6507, 0.4779, 0.2005], ["Ga", 0.9645, 0.5393, 0.3322], ["Ta", 0.6632, 0.9992, 0.6659], ["O", 0.7269, 0.9533, 0.0264], ["O", 0.3667, 0.1378, 0.8317], ["N", 0.9193, 0.6608, 0.714], ["O", 0.8275, 0.6232, 0.3007], ["O", 0.1714, 0.1845, 0.3661], ["N", 0.2052, 0.4362, 0.4094], ["O", 0.1431, 0.1934, 0.929], ["Ta", 0.8857, 0.2449, 0.2154], ["O", 0.9813, 0.5787, 0.483], ["O", 0.6497, 0.8352, 0.6609], ["Ga", 0.131, 0.1445, 0.6117], ["Ga", 0.3976, 0.2937, 0.8077], ["Ga", 0.5684, 0.9125, 0.2775], ["N", 0.8065, 0.197, 0.0799], ["O", 0.3576, 0.075, 0.3126], ["N", 0.5261, 0.0855, 0.6348], ["O", 0.5701, 0.2566, 0.4383], ["O", 0.3375, 0.7289, 0.5395], ["O", 0.2968, 0.1737, 0.1199], ["Ga", 0.4892, 0.6568, 0.9], ["Ta", 0.995, 0.534, 0.6369], ["Ga", 0.0139, 0.7722, 0.7938], ["Ta", 0.3007, 0.4956, 0.2935], ["O", 0.5208, 0.2735, 0.1774], ["N", 0.8941, 0.4433, 0.0863], ["O", 0.4586, 0.8031, 0.2312], ["Ta", 0.7466, 0.1136, 0.96], ["N", 0.1187, 0.9787, 0.1985], ["N", 0.2503, 0.7875, 0.0465], ["O", 0.2572, 0.4319, 0.1531], ["O", 0.3165, 0.6598, 0.2916], ["O", 0.8674, 0.4126, 0.6038], ["N", 0.032, 0.1808, 0.7424], ["Ga", 0.8205, 0.7489, 0.1954], ["Ga", 0.511, 0.2427, 0.5844], ["Ga", 0.375, 0.0406, 0.6961], ["Ta", 0.8678, 0.0695, 0.4755], ["N", 0.1633, 0.5437, 0.6425], ["O", 0.1089, 0.2998, 0.5594], ["O", 0.8082, 0.8181, 0.8245], ["O", 0.0131, 0.0792, 0.5284], ["N", 0.422, 0.5942, 0.0367], ["N", 0.4122, 0.6113, 0.7686], ["O", 0.7195, 0.9789, 0.4924], ["Ga", 0.3745, 0.7208, 0.126], ["Ga", 0.309, 0.1317, 0.4531], ["O", 0.8164, 0.2254, 0.5257], ["O", 0.7111, 0.827, 0.289], ["Ga", 0.4961, 0.9592, 0.9119], ["Ta", 0.7419, 0.512, 0.0733], ["Ta", 0.4271, 0.7462, 0.407], ["Ta", 0.0402, 0.047, 0.848], ["O", 0.0755, 0.5539, 0.2188], ["O", 0.3978, 0.4893, 0.5666], ["O", 0.5389, 0.8109, 0.9644], ["O", 0.919, 0.9048, 0.4166]]}, "structure_after_r2scan": {"lattice_angstrom": [[11.322, -0.128, 0.106], [-0.128, 11.708, 0.083], [0.106, 0.083, 11.667]], "sites_fractional": [["Ta", 0.5864, 0.3568, 0.3112], ["Ga", 0.9788, 0.9635, 0.274], ["Ga", 0.5071, 0.5096, 0.6862], ["Ga", 0.2805, 0.6581, 0.683], ["Ga", 0.82, 0.3654, 0.4507], ["O", 0.4228, 0.0259, 0.031], ["O", 0.6883, 0.4531, 0.4302], ["N", 0.2561, 0.3419, 0.7428], ["Ta", 0.0619, 0.4362, 0.1051], ["O", 0.3837, 0.9124, 0.804], ["O", 0.6588, 0.5691, 0.6579], ["N", 0.1477, 0.4465, 0.956], ["Ga", 0.3113, 0.4803, 0.9994], ["O", 0.8135, 0.0752, 0.6619], ["O", 0.0113, 0.7969, 0.9553], ["O", 0.3564, 0.2669, 0.5325], ["O", 0.5042, 0.8835, 0.4212], ["O", 0.653, 0.6722, 0.8504], ["O", 0.4436, 0.4467, 0.3155], ["Ga", 0.0912, 0.3163, 0.4004], ["O", 0.0285, 0.9277, 0.7504], ["Ta", 0.7124, 0.8074, 0.9527], ["Ga", 0.7076, 0.6062, 0.4196], ["Ga", 0.7712, 0.8418, 0.4346], ["O", 0.9548, 0.8324, 0.1809], ["O", 0.5971, 0.205, 0.9472], ["Ta", 0.1218, 0.3292, 0.8372], ["N", 0.1706, 0.9774, 0.9433], ["O", 0.0453, 0.2823, 0.1557], ["Ga", 0.5427, 0.3319, 0.0322], ["O", 0.6346, 0.002, 0.8344], ["Ta", 0.8863, 0.2533, 0.6879], ["Ga", 0.2541, 0.8427, 0.8831], ["O", 0.554, 0.649, 0.4102], ["O", 0.1818, 0.7501, 0.7782], ["N", 0.7565, 0.69, 0.0618], ["N", 0.2588, 0.053, 0.5877], ["Ta", 0.7407, 0.7013, 0.7024], ["N", 0.9477, 0.3738, 0.3445], ["Ta", 0.1067, 0.8658, 0.0697], ["O", 0.8983, 0.05, 0.9223], ["Ga", 0.2113, 0.1076, 0.2339], ["N", 0.7886, 0.2378, 0.8163], ["Ga", 0.451, 0.1147, 0.1727], ["Ga", 0.6576, 0.3294, 0.8315], ["N", 0.6548, 0.4338, 0.9559], ["O", 0.9861, 0.3939, 0.7619], ["O", 0.5892, 0.0511, 0.2114], ["N", 0.5346, 0.3439, 0.7201], ["Ta", 0.2584, 0.4125, 0.5748], ["Ga", 0.2823, 0.1031, 0.9757], ["O", 0.7667, 0.7131, 0.5221], ["O", 0.4014, 0.3536, 0.9556], ["N", 0.9, 0.1076, 0.3092], ["O", 0.7418, 0.2914, 0.2891], ["O", 0.6556, 0.4796, 0.199], ["Ga", 0.9694, 0.5387, 0.3333], ["Ta", 0.6625, 0.9993, 0.6676], ["O", 0.7209, 0.9514, 0.0262], ["O", 0.3655, 0.1371, 0.8315], ["N", 0.9187, 0.6582, 0.7156], ["O", 0.8323, 0.6257, 0.3044], ["O", 0.1735, 0.1878, 0.3647], ["N", 0.2071, 0.437, 0.4112], ["O", 0.141, 0.1916, 0.9269], ["Ta", 0.8827, 0.2426, 0.2162], ["O", 0.9781, 0.5734, 0.4852], ["O", 0.6483, 0.8356, 0.6691], ["Ga", 0.1314, 0.1448, 0.6136], ["Ga", 0.3964, 0.292, 0.8089], ["Ga", 0.5705, 0.9141, 0.2731], ["N", 0.806, 0.1956, 0.0803], ["O", 0.359, 0.0787, 0.312], ["N", 0.5277, 0.0874, 0.6348], ["O", 0.5648, 0.2619, 0.4371], ["O", 0.3389, 0.7245, 0.5403], ["O", 0.3005, 0.1749, 0.1166], ["Ga", 0.4875, 0.6554, 0.8988], ["Ta", 0.9919, 0.5308, 0.6388], ["Ga", 0.0078, 0.7735, 0.797], ["Ta", 0.2925, 0.4987, 0.2861], ["O", 0.5215, 0.2741, 0.1784], ["N", 0.898, 0.4586, 0.0838], ["O", 0.4622, 0.8029, 0.2279], ["Ta", 0.7431, 0.1137, 0.9638], ["N", 0.1201, 0.9837, 0.194], ["N", 0.2509, 0.7892, 0.0472], ["O", 0.2554, 0.4253, 0.1501], ["O", 0.316, 0.6603, 0.2913], ["O", 0.8658, 0.406, 0.6025], ["N", 0.0324, 0.1799, 0.7427], ["Ga", 0.819, 0.7469, 0.1973], ["Ga", 0.5116, 0.244, 0.5861], ["Ga", 0.3734, 0.041, 0.698], ["Ta", 0.8678, 0.0692, 0.4742], ["N", 0.163, 0.5407, 0.6416], ["O", 0.1055, 0.2979, 0.5598], ["O", 0.8134, 0.8177, 0.8236], ["O", 0.0141, 0.0791, 0.5284], ["N", 0.4212, 0.5951, 0.0376], ["N", 0.4084, 0.6049, 0.7715], ["O", 0.7188, 0.9756, 0.4974], ["Ga", 0.3765, 0.7223, 0.124], ["Ga", 0.3099, 0.1329, 0.4523], ["O", 0.8153, 0.2226, 0.5204], ["O", 0.7143, 0.8313, 0.2884], ["Ga", 0.4953, 0.9577, 0.9136], ["Ta", 0.742, 0.5173, 0.0687], ["Ta", 0.4277, 0.7433, 0.405], ["Ta", 0.0401, 0.0476, 0.8498], ["O", 0.0899, 0.5515, 0.2235], ["O", 0.4028, 0.4869, 0.5665], ["O", 0.5359, 0.8095, 0.9601], ["O", 0.9197, 0.9075, 0.4162]]}, "run_times": ["r²SCAN and HSE06 on the channel's crystal in our DFT code (4 atoms): 11 s on 16 vCPUs (Intel Xeon).", "melt, quench and vibrations of the glass with PET-MAD, 6 runs (114 atoms): 1,334 to 2,526 s each on 4 vCPUs (AMD EPYC, Intel Xeon).", "r²SCAN relaxation of the glass in our DFT code, 6 runs (114 atoms): 153 to 945 s each on 16 vCPUs (Intel Xeon).", "levels of the glass in our DFT code, once with HSE06 and twice with dielectric-dependent PBE0, 6 runs (114 atoms): 460 to 992 s each on 16 vCPUs (Intel Xeon).", "melt and quench of the insulator on the channel with PET-MAD, 10 runs (295 atoms): 1,318 to 2,660 s each on 16 vCPUs (AMD EPYC).", "r²SCAN relaxation of the stack in our DFT code, 10 runs (385 atoms): 457 to 805 s each on 16 vCPUs (Intel Xeon)."]}